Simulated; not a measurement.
{"formula": "V2OF5", "space_group": "P1", "property": "surface energy and band edges", "of": {"face": "(1 0 0)", "terminations": ["F, with F at 0.36 Å, F at 0.54 Å, F at 0.64 Å and V at 0.81 Å beneath it as cut", "2 F, with V at 0.30 Å beneath it as cut"]}, "method": {"name": "r²SCAN+U (U = 1 eV on V) on a slab", "program": "dft"}, "notes": ["The cut breaks 10.5 V–F (1.93 to 2.06 Å) and 1.5 V–O (1.93 Å) bonds per nm², for the two new faces together.", "The slab's two sides differ, so its energy and stress are their means, and any pair of numbers is in the order of the terminations.", "With a U, the d or f electrons at a face may have several states, and no other was sought.", "The slab is bare and stoichiometric. A learned potential (PET-OMat) chose its cut.", "The remaining notes are on the crystal's structure and ground state.", "In our tests on five chlorides and bromides, the gap in r²SCAN with a U was up to 1.5 eV too narrow. We have tested no fluoride, whose gap may be several eV too narrow.", "r²SCAN+U can choose the wrong magnetic order, or give one to a crystal that really has none."], "caution": "Some of these results are doubtful; see the notes after them.", "structure": {"cell": {"a": 5.137, "b": 5.326, "c": 12.572, "alpha": 88.12, "beta": 89.51, "gamma": 61.28}, "sites": [["V", "1a", 0, 0, 0], ["V", "1a", 0.0073, 0.0062, 0.4883], ["V", "1a", 0.2976, 0.3724, 0.1596], ["V", "1a", 0.3248, 0.3466, 0.6648], ["V", "1a", 0.6417, 0.6897, 0.333], ["V", "1a", 0.6885, 0.6628, 0.821], ["O", "1a", 0.0941, 0.656, 0.0844], ["O", "1a", 0.2467, 0.8818, 0.3903], ["O", "1a", 0.9312, 0.5388, 0.7254], ["F", "1a", 0.064, 0.4758, 0.2861], ["F", "1a", 0.1288, 0.1323, 0.1195], ["F", "1a", 0.1874, 0.2234, 0.5468], ["F", "1a", 0.2582, 0.685, 0.5854], ["F", "1a", 0.387, 0.8237, 0.9413], ["F", "1a", 0.3938, 0.0069, 0.7453], ["F", "1a", 0.4619, 0.4734, 0.7838], ["F", "1a", 0.542, 0.5281, 0.2167], ["F", "1a", 0.5826, 0.0137, 0.2486], ["F", "1a", 0.6034, 0.1868, 0.0534], ["F", "1a", 0.7106, 0.3528, 0.4174], ["F", "1a", 0.7364, 0.1431, 0.6116], ["F", "1a", 0.7777, 0.8183, 0.4513], ["F", "1a", 0.8486, 0.8959, 0.8807], ["F", "1a", 0.9141, 0.3657, 0.9243]], "relaxed_in": "r²SCAN+U (U = 1 eV on V)", "starting_structure": "a calculated one from the Materials Project", "slab": {"atoms": 120, "thickness_A": 22.5, "surface_cell": {"a": 5.33, "b": 12.57, "gamma": 88.1}}}, "values": {"mean_surface_energy_J_per_m2": null, "ionisation_energy_eV": null, "electron_affinity_eV": null}, "ground_state": {"method": "r²SCAN+U", "program": "dft", "energy_above_hull_meV_per_atom": 0, "magnetic_order": "ferromagnetic", "kind_of_order_is_decided_in_this_method": false}, "notes_on_the_results": {"notes": ["Those differ slightly, which adds to the error of any difference between the runs, and can by itself fail a check.", "As cut, the slab has an electric field inside, from a polar cut or from charge that passes between its sides, and it wasn't relaxed. Another termination of this face needn't have one. Such a field tilts a slab's levels, and makes its energy depend on its thickness. So its figures are unreliable, and none is given as a value.", "The remaining notes are on the crystal's structure and ground state.", "The magnetic order is undecided, since the lowest states are too close to rank with confidence.", "The gap depends on the order: in r²SCAN+U and on the same k-points, another state, with a net moment of 1.0 μB per formula unit, has a gap that is 0.12 eV wider."], "on_the_method": {"known_error": "None applies, since it gives no value."}}, "run_times": {"this_property": ["The learned potential PET-OMat, first guess at the structure, which DFT may not use (24 atoms): 18 s on 4 vCPUs (AMD EPYC).", "The learned potential PET-OMat, screening and relaxations of candidate slabs, 5 runs (at most 96 atoms): from 1.8 min (1 face) to 9.7 min (16 faces) on 16 vCPUs, summing to 18 min.", "r²SCAN+U single point, 16 runs (spin-polarised): from 15 s (24 atoms, 48 k-points) to 17 min (120 atoms, 8 k-points, cell with vacuum) on 16 vCPUs, summing to 89 min.", "r²SCAN+U single point, 4 runs (120 atoms, spin-polarised, cell with vacuum): from 20 min (44 k-points) to 1.7 h (55 k-points) on 32 vCPUs, summing to 3.5 h.", "r²SCAN+U single point, unfinished (120 atoms, 44 k-points, spin-polarised, cell with vacuum): 48 min on 32 vCPUs (Intel Xeon).", "r²SCAN+U single point (48 atoms, 121 k-points, spin-polarised, cell with vacuum): 68 min on 32 vCPUs (AMD EPYC).", "r²SCAN+U relaxation in a fixed cell, 5 runs (spin-polarised): from 35 s (24 atoms, 48 k-points, 6 steps) to 22 min (72 atoms, 8 k-points, cell with vacuum, 31 steps) on 16 vCPUs, summing to 59 min.", "r²SCAN+U single point, with its SCF unconverged, 2 runs (120 atoms, 8 k-points, spin-polarised, cell with vacuum): 60 to 83 min each on 32 vCPUs.", "r²SCAN+U single point, out of memory (120 atoms, 8 k-points, spin-polarised, cell with vacuum): 13 s on 32 vCPUs (Intel Xeon).", "r²SCAN+U single point with band energies (24 atoms, 24 k-points, bands at 1 k-point, spin-polarised): 15 s on 16 vCPUs (AMD EPYC).", "HSE06 single point with band energies (24 atoms, 24 k-points, bands at 3 k-points, spin-polarised): 2.7 min on 16 vCPUs (AMD EPYC).", "Together these used 296 vCPU-hours.", "These runs were for 7 cuts of its faces together."]}}